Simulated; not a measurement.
{"formula": "K2NpPu2S6", "space_group": "C2/m", "property": "altermagnetism and spin splitting", "method": {"name": "r²SCAN+rVV10", "program": "dft", "known_error": "Its classing of a given order agreed with a second analysis for all 137 antiferromagnets in our tests, so it is as sure as the calculated order and structure."}, "notes": ["These values belong to the calculated collinear order, which may well not be the real one, and another order would have others.", "The values leave out spin–orbit coupling.", "The remaining notes are on the crystal's structure and ground state.", "A partly filled 5f shell has several states in r²SCAN, and a calculation can end in one that is up to 0.1 eV per atom above the lowest, with another gap and another ranking of the magnetic orders.", "The moments on neptunium and plutonium are the spins alone, without the orbital moment, which opposes the spin and is usually as large or larger. The real moments on neptunium and plutonium, and their order, may be quite different, or they may vanish. With five 5f electrons plutonium's real moment is about 1 μB at most, and with six it is zero, so a larger spin here doesn't mean a larger real moment.", "r²SCAN puts the filled 5f levels of neptunium and plutonium too high and the empty ones too low, so the real gap may be much wider than r²SCAN's.", "The ground state's two gaps alone don't show whether spin–orbit coupling has inverted the bands.", "With spin–orbit coupling a gap in r²SCAN+rVV10 is usually too narrow, unless the bands are inverted, so it needn't be nearer the real one than the gap without.", "r²SCAN+rVV10 can choose the wrong magnetic order, or give one to a crystal that really has none."], "structure": {"cell": {"a": 7.058, "b": 12.266, "c": 7.684, "beta": 108}, "sites": [["K", "4g", 0, 0.1691, 0], ["Np", "2c", 0, 0, 0.5], ["Pu", "4h", 0, 0.3346, 0.5], ["S", "4i", 0.256, 0, 0.3], ["S", "8j", 0.2277, 0.1639, 0.6979]], "relaxed_in": "r²SCAN+rVV10", "starting_structure": "a calculated one from the Alexandria database"}, "values": {"is_altermagnet": false, "largest_spin_moment_within_a_sphere_μB": 4.68}, "ground_state": {"method": "r²SCAN+rVV10", "program": "dft", "energy_above_hull_meV_per_atom": 20, "magnetic_order": "antiferromagnetic"}, "notes_on_the_results": {"notes": ["In the calculated order, spins are parallel out to 7.08 Å, and opposed in all of the Np–Pu pairs at 7.67 Å and in all of the Np–Np pairs at 7.68 Å. The real crystal's pattern can be another.", "It isn't an altermagnet, since a translation takes one spin's atoms to the other's, which makes the two spins' bands the same at every k-point. None of the orders that were searched is one."]}}